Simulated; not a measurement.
{"title": "Electromigration barriers: the Ni adatom on NiAl(211)", "crystal": {"formula": "NiAl", "structure": "CsCl type", "space group": "Pm-3m (221)", "r²SCAN conventional cell's edges in Å, and its angles": [2.864, 2.864, 2.864, 90.0, 90.0, 90.0]}, "face": "An ideal cut, bare and relaxed, with no search for a reconstruction or segregation. It has Al and Ni outermost.", "method": "Plane-wave PAW DFT, in a periodic slab of 96 atoms, 8.1 Å thick, with its lowest layers held, about 15 Å of vacuum and a dipole correction, at the perfect crystal's lattice at 0 K, with no spin–orbit coupling or zero-point energy. The learned potential PET-MAD proposed the starting structures, and gives none of the values. Structures and vibrations are r²SCAN's, without spin, with 0.25 eV of Gaussian smearing and k-points about 0.26 Å⁻¹ apart. Energies are single points on an interpolated mesh that is twice as fine, extrapolated from 0.15 eV of smearing to none, each with a search for lower electronic and magnetic states at 0.32 Å⁻¹. PBEsol and RPBE take those structures, scaled to their own volumes of the crystal. The smooth cutoff's middle is 480 eV in r²SCAN and 360 eV in the others. The vibrations of form 2 were run separately, in 6 minutes on an H100, and aren't among its listed runs.", "lab_check": "This method missed its lab check. The main method differed from 11 measured barriers of a metal's own adatom, on faces of Al, Cu, Ir, Rh and W, by 22% on average (9 too high), and gave no value for 1 more. Our limit for passing is 20%. Vacancies, formation energies and compounds' faces are unchecked.", "our_tests": "In r²SCAN, on pure metals, larger slabs moved 47 defects' easiest barriers on average by 5% of their mean size (0.29 eV at most, and 8 by over 10%), their formation energies by 10% (0.22 eV, and 22), and 39 activation energies by 4% (0.28 eV, and 7). Denser k-points moved barriers and activation energies by under 1% on average, and δD's prefactor by up to twofold. Compounds' faces weren't tested so. A search can miss a lower form or route. ", "about": "As this defect travels it carries 1 Ni atom with it. A migration barrier is the highest saddle of the lowest route found on which the defect advances without end, over the lowest form that has the same atoms, which needn't lie on that route. How much it carries depends on its number too, so the activation energy adds its formation energy, with atoms taken from or given to the bulk. That is an effective energy at 300 °C, with the chemical potentials that the bulk's single defects set at the exact composition. δD is its number per area in equilibrium, with its vibrations' entropy, times its diffusion coefficient and an atom's volume, on a terrace with no steps or thermal expansion. Neither δD nor the activation energy is given where it forms for under 0.15 eV in this slab, since a face with so cheap a defect wouldn't stay as it was cut. Rates are from classical harmonic transition-state theory, with the forms in equilibrium with each other, and are poor for barriers under about 0.15 eV. All methods use r²SCAN's vibrations of all the free atoms, in which any mode under 0.7 THz counts as that, but for a saddle's unstable one. Diffusion is that of a walk on the listed hops. A hop with no prefactor of its own takes that of r²SCAN's limiting one, and a form with no vibrations of its own takes the entropy of r²SCAN's lowest. The walk's count of parallel paths can be threefold off. The temperatures stand for a working chip, an accelerated test and the hottest step in making its wiring, at zero pressure. The current's force isn't calculated here. Lengths are in Å, volumes in Å³, charges in e and moments in μB. Bader charges are rough, and are left out where the program found their basins unstable. In r²SCAN the Ni adatom on (211) rests at 0 K as Ni on Al's site and Al adatom, which is 0.26 eV lower, and its barrier counts from there.", "search": {"about": "The potential tried the extra atom's hops, alone and in exchange with a neighbour. The defect could have at most two further misplaced atoms or empty sites, within about 5 Å, and no deeper than 1.6 Å. That width left out its displaced neighbours. A second search, from another seed, went on from the first. It sought no saddle over 7 eV. r²SCAN screened the likely hops by single points, and refined the lowest routes by climbing-image elastic bands.", "on the potential": {"forms": 5, "elastic bands": 43}, "in r²SCAN": {"single points": 14, "relaxations": 4, "elastic bands": 3}}, "effective formation energy of its lowest form, eV": {"PBEsol": 0.5}, "supercell": [[12.1499, 0.0, 0.0], [0.0, 9.9204, 0.0], [0.0, 0.0, 23.0]], "top layers of the clean face, in r²SCAN": {"Al": {"mean Bader charge": 1.58}, "Ni": {"mean Bader charge": -1.74}}, "forms, with energies over each method's lowest": [{"form": 1, "energy, eV": {"r²SCAN": 0.0, "PBEsol": 0.0, "RPBE": 0.0}, "in r²SCAN": {"parts": [{"part": "Ni on Al's site", "site's depth under the top": 1.0, "neighbours": {"Al": "1 at 2.38, 2 at 2.57, 1 at 2.73, 2 at 2.99", "Ni": "3 at 2.48, 2 at 2.50, 1 at 2.52, 1 at 2.61"}, "Bader charge": -0.55}, {"part": "Al adatom", "height over the top": 0.89, "straight beneath": "Ni, 4.3 down", "neighbours": {"Ni": "2 at 2.31, 1 at 2.38, 1 at 2.43"}, "Bader charge": 1.32}], "the parts' distances from each other, from an antisite's lattice site": [2.23], "structure": {"elements, in order": "Al18Ni18Al30Ni31", "positions": [[2.025, 0.8267, 6.5], [0.0, 2.4801, 7.6691], [2.025, 4.1335, 8.8383], [2.025, 5.7869, 6.5], [0.0, 7.4403, 7.6691], [2.025, 9.0937, 8.8383], [6.075, 0.8267, 6.5], [4.05, 2.4801, 7.6691], [6.075, 4.1335, 8.8383], [6.075, 5.7869, 6.5], [4.05, 7.4403, 7.6691], [6.075, 9.0937, 8.8383], [10.1249, 0.8267, 6.5], [8.0999, 2.4801, 7.6691], [10.1249, 4.1335, 8.8383], [10.1249, 5.7869, 6.5], [8.0999, 7.4403, 7.6691], [10.1249, 9.0937, 8.8383], [2.025, 3.3068, 6.5], [0.0, 0.0, 7.6691], [2.025, 1.6534, 8.8382], [2.025, 8.267, 6.5], [0.0, 4.9602, 7.6691], [2.025, 6.6136, 8.8382], [6.075, 3.3068, 6.5], [4.05, 0.0, 7.6691], [6.075, 1.6534, 8.8382], [6.075, 8.267, 6.5], [4.05, 4.9602, 7.6691], [6.075, 6.6136, 8.8382], [10.1249, 3.3068, 6.5], [8.0999, 0.0, 7.6691], [10.1249, 1.6534, 8.8382], [10.1249, 8.267, 6.5], [8.0999, 4.9602, 7.6691], [10.1249, 6.6136, 8.8382], [0.0034, 0.7966, 9.9697], [2.0252, 2.4648, 11.2348], [-0.0124, 4.1196, 12.2773], [0.1474, 2.3961, 14.5648], [-0.0006, 5.7552, 9.9816], [2.0249, 7.4292, 11.1547], [0.0041, 9.0822, 12.2703], [2.0249, 5.8413, 13.6282], [-0.014, 7.4348, 14.6383], [4.0465, 0.7966, 9.9699], [6.0795, 2.4987, 11.1879], [4.0625, 4.1195, 12.2773], [6.0906, 0.8514, 13.6123], [3.9027, 2.396, 14.5648], [4.0506, 5.7553, 9.9816], [6.0789, 7.4531, 11.1865], [4.0456, 9.0824, 12.2704], [6.0743, 5.7974, 13.6324], [4.0638, 7.4349, 14.6386], [8.0999, 0.8105, 9.9765], [10.1204, 2.4987, 11.1879], [8.1, 4.115, 12.3027], [10.1096, 0.8513, 13.6128], [8.1001, 2.476, 14.6139], [8.1, 5.768, 9.9825], [10.1207, 7.4531, 11.1864], [8.1, 9.081, 12.2809], [10.1255, 5.7974, 13.6324], [8.1, 7.4324, 14.6126], [2.0256, -0.3489, 15.5039], [0.0082, 3.2606, 9.9944], [2.0247, 0.0151, 11.2025], [-0.0453, 1.6087, 12.2817], [2.025, 3.4564, 13.4995], [-0.014, 9.8441, 14.4629], [-0.0037, 8.2302, 9.9864], [2.0251, 4.9727, 11.1983], [-0.011, 6.6083, 12.309], [2.0248, 8.2951, 13.4345], [0.0055, 4.8883, 14.4659], [4.0419, 3.2608, 9.9943], [6.0832, 0.0308, 11.1723], [4.0957, 1.6088, 12.2818], [6.0464, 3.3331, 13.5408], [4.0649, 9.844, 14.463], [4.0536, 8.2302, 9.9863], [6.083, 4.9939, 11.1915], [4.0605, 6.6084, 12.3094], [6.0728, 8.3105, 13.5111], [4.0443, 4.8884, 14.4658], [8.1, 3.2834, 9.995], [10.1166, 0.0309, 11.1723], [8.1001, 1.6426, 12.3036], [10.1536, 3.333, 13.5407], [8.0999, 9.8628, 14.4651], [8.0999, 8.2433, 9.9867], [10.117, 4.9939, 11.1917], [8.0999, 6.6063, 12.3165], [10.1271, 8.3105, 13.511], [8.1, 4.9019, 14.4785], [2.0253, 0.9791, 13.5278]]}}}, {"form": 2, "energy, eV": {"r²SCAN": 0.26, "PBEsol": 0.38, "RPBE": 0.05}, "in r²SCAN": {"parts": [{"part": "Ni adatom", "height over the top": 0.87, "straight beneath": "Ni, 6.6 down", "neighbours": {"Al": "1 at 2.22, 2 at 2.39", "Ni": "2 at 2.64, 1 at 2.65"}}], "its vibrations' entropy over form 1's, in k": -0.3}}, {"form": 3, "energy, eV": {"r²SCAN": 0.32, "PBEsol": 0.39, "RPBE": 0.14}, "in r²SCAN": {"parts": [{"part": "Ni adatom", "height over the top": 0.89, "straight beneath": "Al, 6.7 down", "neighbours": {"Ni": "1 at 2.27, 2 at 2.47", "Al": "2 at 2.55, 1 at 2.63"}}]}}, {"form": 4, "energy, eV": {"r²SCAN": 1.2, "PBEsol": 1.22, "RPBE": 0.91}, "in r²SCAN": {"parts": [{"part": "Ni adatom", "height over the top": 0.55, "straight beneath": "no atom", "neighbours": {"Al": "1 at 2.27, 1 at 2.50, 1 at 2.69", "Ni": "1 at 2.29, 1 at 2.40, 1 at 2.89"}, "moment": 0.31}], "dumbbell": "Ni and Ni share Ni's site, 2.29 Å apart.", "other atoms far off any site, with that distance": [["Ni", 1.36]]}}], "hops, with energies likewise": [{"hop": 1, "from form": 2, "to form": 3, "moves": ["Ni goes 2.44 Å"], "saddle, eV": {"r²SCAN": 0.6, "PBEsol": 0.7, "RPBE": 0.34}}, {"hop": 2, "from form": 3, "to form": 2, "moves": ["Ni goes 2.52 Å"], "saddle, eV": {"r²SCAN": 0.74, "PBEsol": 0.89, "RPBE": 0.62}, "r²SCAN Vineyard prefactor from form 1, THz": 4.0}, {"hop": 3, "from form": 4, "to form": 3, "moves": ["Ni goes 1.35 Å, from off the sites to Ni's site", "Ni goes 1.21 Å"], "saddle, eV": {"r²SCAN": 1.2, "PBEsol": 1.22, "RPBE": 0.91}, "r²SCAN Vineyard prefactor from form 1, THz": 13.0}], "directions": {"along [01-1]": {"the hops in one period of r²SCAN's route, each in some orientation and sense": [3, 3], "limiting hop": {"r²SCAN": 3, "PBEsol": 3, "RPBE": 3}, "migration barrier, eV": {"r²SCAN": 1.2, "PBEsol": 1.22, "RPBE": 0.91, "spread": "0.31 eV, or 28% of their mean size"}, "form 1 isn't on this route, whose barrier from its own lowest form is, in eV": {"r²SCAN": 0.89, "PBEsol": 0.84, "RPBE": 0.77}, "each method's limiting saddle over the plain Ni adatom on (211), eV": {"r²SCAN": 0.94, "PBEsol": 0.85, "RPBE": 0.85}, "activation energy, with its formation, eV": {"r²SCAN": 1.76, "PBEsol": 1.72, "RPBE": 1.49, "spread": "0.27 eV, or 16% of their mean size"}, "rates": {"r²SCAN unstable mode, i THz": 0.8, "r²SCAN Vineyard prefactor from form 1, in the fixed cell, THz": 13.0, "log10 of the passages over one such saddle each way, per second, over the number of defects in the lowest form": {"100 °C": {"r²SCAN": -3.2, "PBEsol": -3.4, "RPBE": 0.9, "spread": 4.3}, "300 °C": {"r²SCAN": 2.5, "PBEsol": 2.4, "RPBE": 5.1, "spread": 2.7}, "400 °C": {"r²SCAN": 4.1, "PBEsol": 4.0, "RPBE": 6.3, "spread": 2.3}}}, "log10 of the defect's own diffusion coefficient at 300 °C, in cm²/s": {"r²SCAN": -12.6, "PBEsol": -12.7, "RPBE": -10.1}, "log10 of δD, in cm³/s": {"100 °C": {"r²SCAN": -33.6, "PBEsol": -33.1, "RPBE": -30.0, "spread": 3.6}, "300 °C": {"r²SCAN": -25.3, "PBEsol": -25.0, "RPBE": -22.9, "spread": 2.4}, "400 °C": {"r²SCAN": -23.0, "PBEsol": -22.7, "RPBE": -21.0, "spread": 2.0}}, "limiting saddle, in r²SCAN": {"moving atoms": [{"element": "Ni", "off the straight line": 0.02, "neighbours": {"Al": "1 at 2.27, 1 at 2.48, 1 at 2.63, 1 at 2.85", "Ni": "1 at 2.29, 1 at 2.42"}, "Bader charge": -0.93, "moment": 0.28}, {"element": "Ni", "off the straight line": 0.04, "neighbours": {"Al": "1 at 2.28, 1 at 2.51, 1 at 2.80", "Ni": "1 at 2.29, 1 at 2.38, 1 at 2.80"}, "Bader charge": -0.73, "moment": 0.35}], "structure": {"elements, in order": "Al18Ni18Al30Ni31", "positions": [[2.025, 0.8267, 6.5], [0.0, 2.4801, 7.6691], [2.025, 4.1335, 8.8383], [2.025, 5.7869, 6.5], [0.0, 7.4403, 7.6691], [2.025, 9.0937, 8.8383], [6.075, 0.8267, 6.5], [4.05, 2.4801, 7.6691], [6.075, 4.1335, 8.8383], [6.075, 5.7869, 6.5], [4.05, 7.4403, 7.6691], [6.075, 9.0937, 8.8383], [10.1249, 0.8267, 6.5], [8.0999, 2.4801, 7.6691], [10.1249, 4.1335, 8.8383], [10.1249, 5.7869, 6.5], [8.0999, 7.4403, 7.6691], [10.1249, 9.0937, 8.8383], [2.025, 3.3068, 6.5], [0.0, 0.0, 7.6691], [2.025, 1.6534, 8.8382], [2.025, 8.267, 6.5], [0.0, 4.9602, 7.6691], [2.025, 6.6136, 8.8382], [6.075, 3.3068, 6.5], [4.05, 0.0, 7.6691], [6.075, 1.6534, 8.8382], [6.075, 8.267, 6.5], [4.05, 4.9602, 7.6691], [6.075, 6.6136, 8.8382], [10.1249, 3.3068, 6.5], [8.0999, 0.0, 7.6691], [10.1249, 1.6534, 8.8382], [10.1249, 8.267, 6.5], [8.0999, 4.9602, 7.6691], [10.1249, 6.6136, 8.8382], [0.0001, 0.8072, 9.9768], [2.0386, 2.4995, 11.1643], [-0.0012, 4.138, 12.2832], [2.063, 0.8619, 13.4381], [0.0051, 2.1322, 14.7159], [-0.0005, 5.7835, 9.9993], [2.0212, 7.4371, 11.1783], [-0.0052, 9.1487, 12.5061], [2.0111, 5.7491, 13.6332], [0.017, 7.4604, 14.7021], [4.0435, 0.7937, 9.9781], [6.0743, 2.499, 11.1798], [4.0387, 4.0946, 12.298], [6.0752, 0.7765, 13.683], [4.0148, 2.4102, 14.6174], [4.0534, 5.7551, 9.9855], [6.0763, 7.443, 11.1879], [4.0701, 9.0597, 12.2743], [6.0745, 5.7538, 13.6594], [4.0562, 7.3853, 14.6443], [8.1048, 0.7953, 9.9769], [10.1117, 2.5031, 11.1665], [8.1097, 4.0967, 12.298], [10.079, 0.8701, 13.4365], [8.1262, 2.4184, 14.6117], [8.0968, 5.7566, 9.9858], [10.1309, 7.4432, 11.188], [8.0853, 9.0608, 12.2753], [10.1447, 5.7576, 13.6408], [8.0917, 7.3853, 14.6411], [-0.0001, 3.2878, 9.9836], [1.9916, 0.0005, 11.1753], [0.0029, 1.7009, 12.2452], [1.9728, 3.2908, 13.5327], [-0.001, 8.2635, 10.0373], [2.0262, 4.9861, 11.1907], [0.0023, 6.6534, 12.3802], [2.1004, 8.1959, 13.4731], [0.0031, 4.7722, 14.4983], [4.0575, 3.2679, 9.9872], [6.075, 0.0255, 11.1855], [4.096, 1.628, 12.2867], [6.0713, 3.2908, 13.5398], [3.9474, 9.8084, 14.4772], [4.0529, 8.2274, 9.9804], [6.0745, 4.9938, 11.2201], [4.0599, 6.5763, 12.319], [6.0772, 8.2646, 13.5295], [4.0305, 4.8465, 14.4844], [8.0919, 3.2699, 9.9873], [10.1543, 0.0052, 11.1689], [8.0526, 1.6302, 12.2837], [10.1731, 3.3013, 13.5362], [8.199, 9.813, 14.4727], [8.0994, 8.2279, 9.9817], [10.1227, 4.9938, 11.1924], [8.0942, 6.5784, 12.3196], [10.0596, 8.2066, 13.4984], [8.1209, 4.851, 14.4828], [1.2523, 9.5927, 15.2013], [-1.031, 9.6646, 15.1167]]}}}, "across [01-1]": {"the hops in one period of r²SCAN's route, each in some orientation and sense": [2, 1], "limiting hop": {"r²SCAN": 2, "PBEsol": 2, "RPBE": 2}, "migration barrier, eV": {"r²SCAN": 0.74, "PBEsol": 0.89, "RPBE": 0.62, "spread": "0.27 eV, or 36% of their mean size"}, "form 1 isn't on this route, whose barrier from its own lowest form is, in eV": {"r²SCAN": 0.48, "PBEsol": 0.51}, "activation energy, with its formation, eV": {"r²SCAN": 1.3, "PBEsol": 1.39, "RPBE": 1.2, "spread": "0.19 eV, or 15% of their mean size"}, "rates": {"r²SCAN unstable mode, i THz": 2.8, "r²SCAN Vineyard prefactor from form 1, in the fixed cell, THz": 4.0, "log10 of the passages over one such saddle each way, per second, over the number of defects in the lowest form": {"100 °C": {"r²SCAN": 2.6, "PBEsol": 0.6, "RPBE": 4.3, "spread": 3.7}, "300 °C": {"r²SCAN": 6.1, "PBEsol": 4.8, "RPBE": 7.2, "spread": 2.4}, "400 °C": {"r²SCAN": 7.0, "PBEsol": 5.9, "RPBE": 8.0, "spread": 2.1}}}, "log10 of the defect's own diffusion coefficient at 300 °C, in cm²/s": {"r²SCAN": -8.6, "PBEsol": -9.8, "RPBE": -7.6}, "log10 of δD, in cm³/s": {"100 °C": {"r²SCAN": -27.4, "PBEsol": -28.7, "RPBE": -26.1, "spread": 2.6}, "300 °C": {"r²SCAN": -21.3, "PBEsol": -22.1, "RPBE": -20.4, "spread": 1.7}, "400 °C": {"r²SCAN": -19.6, "PBEsol": -20.3, "RPBE": -18.9, "spread": 1.4}}, "limiting saddle, in r²SCAN": {"moving atoms": [{"element": "Ni", "off the straight line": 0.08, "neighbours": {"Al": "1 at 2.27", "Ni": "2 at 2.34, 1 at 2.65"}, "Bader charge": -0.31, "moment": 0.87}], "structure": {"elements, in order": "Al18Ni18Al30Ni31", "positions": [[2.025, 0.8267, 6.5], [0.0, 2.4801, 7.6691], [2.025, 4.1335, 8.8383], [2.025, 5.7869, 6.5], [0.0, 7.4403, 7.6691], [2.025, 9.0937, 8.8383], [6.075, 0.8267, 6.5], [4.05, 2.4801, 7.6691], [6.075, 4.1335, 8.8383], [6.075, 5.7869, 6.5], [4.05, 7.4403, 7.6691], [6.075, 9.0937, 8.8383], [10.1249, 0.8267, 6.5], [8.0999, 2.4801, 7.6691], [10.1249, 4.1335, 8.8383], [10.1249, 5.7869, 6.5], [8.0999, 7.4403, 7.6691], [10.1249, 9.0937, 8.8383], [2.025, 3.3068, 6.5], [0.0, 0.0, 7.6691], [2.025, 1.6534, 8.8382], [2.025, 8.267, 6.5], [0.0, 4.9602, 7.6691], [2.025, 6.6136, 8.8382], [6.075, 3.3068, 6.5], [4.05, 0.0, 7.6691], [6.075, 1.6534, 8.8382], [6.075, 8.267, 6.5], [4.05, 4.9602, 7.6691], [6.075, 6.6136, 8.8382], [10.1249, 3.3068, 6.5], [8.0999, 0.0, 7.6691], [10.1249, 1.6534, 8.8382], [10.1249, 8.267, 6.5], [8.0999, 4.9602, 7.6691], [10.1249, 6.6136, 8.8382], [-0.0009, 0.8019, 9.9873], [2.025, 2.4881, 11.1997], [-0.0026, 4.1108, 12.263], [2.025, 0.8438, 13.6321], [0.0, 2.4659, 14.6535], [-0.0041, 5.765, 9.9776], [2.025, 7.4639, 11.1701], [-0.0015, 9.0752, 12.2909], [2.025, 5.8276, 13.4506], [0.0688, 7.3568, 14.6784], [4.0508, 0.8019, 9.9873], [6.0774, 2.4874, 11.1866], [4.0525, 4.1108, 12.263], [6.0709, 0.8276, 13.6393], [4.05, 2.4658, 14.6535], [4.054, 5.765, 9.9776], [6.0835, 7.4572, 11.1903], [4.0514, 9.0752, 12.2909], [6.0771, 5.7969, 13.6246], [3.9812, 7.3568, 14.6784], [8.0999, 0.8002, 9.9853], [10.1225, 2.4874, 11.1866], [8.0999, 4.1087, 12.2799], [10.129, 0.8276, 13.6393], [8.0999, 2.4653, 14.6129], [8.0999, 5.7635, 9.979], [10.1164, 7.4573, 11.1902], [8.0999, 9.0678, 12.2998], [10.1228, 5.7969, 13.6246], [8.0999, 7.417, 14.6183], [0.0004, 3.2708, 9.9851], [2.025, 0.0387, 11.1971], [-0.0081, 1.6399, 12.3262], [2.025, 3.3402, 13.5494], [0.011, 9.8268, 14.4797], [-0.0053, 8.2337, 9.9923], [2.025, 4.979, 11.1546], [-0.0193, 6.6124, 12.3029], [2.025, 8.3121, 13.5042], [-0.0144, 4.8668, 14.4514], [4.0496, 3.2708, 9.9851], [6.0761, 0.0277, 11.1978], [4.058, 1.6398, 12.3262], [6.0625, 3.3357, 13.5119], [4.039, 9.8268, 14.4797], [4.0553, 8.2337, 9.9923], [6.0809, 4.991, 11.1805], [4.0692, 6.6124, 12.3029], [6.0525, 8.2829, 13.5421], [4.0643, 4.8668, 14.4514], [8.0999, 3.2716, 9.9839], [10.1237, 0.0277, 11.1978], [8.0999, 1.6326, 12.3146], [10.1374, 3.3357, 13.5119], [8.0999, 9.8491, 14.4768], [8.0999, 8.2358, 9.9917], [10.1189, 4.9911, 11.1805], [8.0999, 6.5911, 12.3084], [10.1474, 8.2829, 13.5421], [8.0999, 4.8891, 14.4572], [2.025, 5.0397, 15.5764]]}}}}, "for reference, copper's adatom on (111), calculated alike": {"migration barrier, eV": {"r²SCAN": 0.05, "PBEsol": 0.05, "RPBE": 0.05}, "activation energy, with its formation, eV": {"r²SCAN": 0.94, "PBEsol": 0.99, "RPBE": 0.75}}, "doubts": ["Some of these results are doubtful; see the notes after them."], "notes_on_the_results": {"doubts": ["The search found other magnetic states, lower by up to 0.10 eV in r²SCAN. Their energies are used, but their structures weren't relaxed again. r²SCAN tends to overstate metals' magnetism."]}, "run_times": ["r²SCAN relaxation of the crystal, and its stresses in each functional, in the DFT code (2 atoms): 17 s on 16 vCPUs (AMD EPYC).", "r²SCAN relaxation of the clean face in the DFT code (16 atoms): 13 s on 16 vCPUs (AMD EPYC).", "r²SCAN relaxation, 5 runs (96 to 97 atoms): 55 to 182 s each on 16 vCPUs (AMD EPYC, Intel Xeon).", "r²SCAN single point, with a search for lower electronic states, in the DFT code, 8 runs (96 to 97 atoms): 543 to 1,073 s each on 16 vCPUs (AMD EPYC, Intel Xeon).", "PBEsol single point, with a search for lower electronic states, in the DFT code, 8 runs (96 to 97 atoms): 199 to 626 s each on 16 vCPUs (AMD EPYC, Intel Xeon).", "RPBE single point, with a search for lower electronic states, in the DFT code, 8 runs (96 to 97 atoms): 150 to 472 s each on 16 vCPUs (AMD EPYC, Intel Xeon).", "r²SCAN vibrations in the DFT code (96 atoms): 1,960 s on 16 vCPUs (Intel Xeon).", "search for forms and paths on a learned potential, 2 runs (97 atoms): 430 to 450 s each on 16 vCPUs (AMD EPYC).", "r²SCAN single points on proposed structures in the DFT code, 3 runs (97 atoms): 104 to 347 s each on 16 vCPUs (Intel Xeon).", "r²SCAN climbing-image elastic band in the DFT code, 3 runs (97 atoms): 369 to 767 s each on 16 vCPUs (AMD EPYC, Intel Xeon).", "r²SCAN vibrations, for some of the atoms, in the DFT code, 10 runs (97 atoms): 2,402 to 8,191 s each on 16 vCPUs (AMD EPYC, Intel Xeon).", "r²SCAN single points on proposed structures in the DFT code (97 atoms): 12 s on one H100."]}